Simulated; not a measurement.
{"material": "amorphous SiO₂/largely crystalline HfO₂ with an oxide layer of 75% P and 25% Li", "family": "dipole layers between amorphous silica and largely crystalline hafnia", "design": {"dopant": "Li", "codopant": "P", "share": 75}, "added_cations_1e14_per_cm2": {"Li": 1.81, "P": 5.44}, "method": "Learned potentials made this structure. NEP89 quenched the two films, and PET-MAD relaxed them, and then, with every mass set to 25 u, melted the middle of the stack at 5000 K, held it at 3200 K for 4.5 ps, cooled it to 1400 K in 9 ps and then to 100 K, and relaxed it. r²SCAN at 500 eV (PAW, Γ point, dipole correction) then relaxed it for up to 12 steps, towards 0.12 eV/Å. Atoms tagged 0 stayed where the potentials put them, and those tagged 2 moved as one body. The undoped stacks' and crystalline oxides' values were calculated beforehand in the DFT code, with the same PAW files. A threshold shift is the vacuum step of a blank, which is the same stack with a layer of HfO₂, less this stack's. In trials with P alone, no chain of bonds joined the silica to the hafnia in 3 of 16 cells. The shift of such a cell is that of two separate faces with the oxide between them, and not of a bonded gate stack.", "check_against_measurements": "This method missed its check: for six elements, differences between mean shifts were 0.32 V off, where 0.25 was allowed and predicting no change gives 0.44. That supports a large change's direction, and not its size. The other quantities are unchecked. No measured shift was compared for Li. No measured shift was compared for P.", "limits": "There is no silicon channel, gate metal or fixed charge, and the layer was put at the interface by hand. The potentials have no explicit long-range electrostatics. PET-MAD's energies favour large dipoles more than r²SCAN's do, so it probably exaggerates differences between layers. The slab's free faces can set its gap. The melt's height is fixed by an assumed volume for each oxide, which the added thickness mostly repeats.", "note": "This is one small glass. Its step scatters from glass to glass by 0.6 to 1.2 V, depending on the layer, so only the mean of many is a prediction. A state's shares are as the DFT code divides it among the atoms, and another division would give other shares.", "zero_of_the_shifts": "The blank only adds HfO₂ to HfO₂, which should shift nothing, yet its vacuum step lies 0.26 ± 0.05 V from that of the stack with no layer, for an unknown cause. So the zero of these shifts is unsure by about that much, and those from the blank were mostly more negative than the measured ones.", "threshold_shift_of_all_cells_V": {"mean": -0.681, "standard_error": 0.123, "cells": 127, "mean_from_the_stack_with_no_layer": -0.417}, "r2SCAN": {"vacuum_step_hafnia_less_silica_eV": -2.734, "slab_gap_eV": 1.374, "highest_filled_state_shares": {"Si": 0.06, "O": 0.94, "Hf": 0.0, "P": 0.0, "Li": 0.0}, "lowest_empty_state_shares": {"Si": 0.0, "O": 0.4, "Hf": 0.6, "P": 0.0, "Li": 0.0}, "threshold_shift_V": 1.361, "largest_force_left_eV_per_angstrom": 0.074, "dopants": {"Li": {"effective_coordination_number": 3.08, "oxygen_bond_angstrom": 1.948, "share_of_its_oxygens_on_Si": 0.0, "share_of_its_oxygens_on_Hf": 0.5}, "P": {"effective_coordination_number": 3.84, "oxygen_bond_angstrom": 1.533, "share_of_its_oxygens_on_Si": 0.15, "share_of_its_oxygens_on_Hf": 0.5}}, "Si_O_Si_bridges": 46, "oxygens_on_one_Si": 4, "O_O_bonds": 0}, "structure_from_the_learned_potentials": {"cell_angstrom": [10.5, 10.5, 30.0], "elements": "Si Si Si O Si O Si O O O O Si Si Si Si O O Si O Si Si O O Si O Si O O Si O O Si O Si O Si Si O Si Si Si O O O O O O O O Si O O O O Si O O O O O O O O O O O O O O O O O O Hf Hf O O O O O O O O O Hf O O O O O O O O Hf O O O Hf O Hf O O Hf O Hf Hf Hf O O O Hf O O Hf Hf O O Hf O O Hf Hf O O O Hf Hf O O Hf Hf O Hf O O O O Hf Hf O O Hf O O O O O O P O O O O P Li P O O O P P P O O O O O Li", "tags": "101111000111011101011101101001101000010001110000010101001001000001010111211112112111222122212111221211221122222222112222112121111211212112121221111111111111111111111111", "positions_angstrom": [[2.394, 1.941, 13.942], [4.583, 10.281, 6.357], [4.512, 6.194, 10.748], [10.144, 10.29, 12.261], [0.268, 8.785, 11.967], [8.285, 3.903, 10.316], [7.96, 3.932, 8.743], [3.571, 0.845, 5.6], [2.392, 4.998, 7.862], [2.734, 0.723, 12.933], [5.728, 6.832, 9.903], [8.567, 6.767, 12.227], [2.43, 1.911, 6.116], [3.726, 0.638, 11.63], [4.332, 3.193, 10.577], [3.097, 0.67, 10.132], [4.439, 0.126, 7.96], [1.475, 3.206, 11.484], [9.932, 1.533, 7.616], [9.172, 3.944, 11.668], [9.865, 1.145, 11.384], [3.662, 1.978, 15.025], [4.771, 2.489, 9.138], [3.47, 8.408, 12.455], [4.942, 4.626, 10.983], [3.667, 1.329, 8.762], [3.147, 6.37, 9.923], [2.744, 3.464, 5.688], [8.448, 7.494, 6.914], [8.823, 6.719, 10.566], [4.31, 9.634, 11.806], [3.612, 7.319, 6.644], [2.121, 3.228, 13.01], [7.721, 10.218, 6.176], [0.664, 5.128, 5.996], [2.115, 6.365, 8.693], [6.062, 6.389, 8.383], [9.091, 2.358, 12.206], [2.249, 4.91, 6.237], [8.604, 1.15, 8.469], [9.87, 1.815, 6.012], [2.719, 3.463, 10.495], [0.14, 8.631, 10.358], [9.247, 2.451, 15.236], [9.361, 3.34, 5.674], [0.924, 1.578, 5.547], [7.606, 2.42, 8.284], [9.434, 7.773, 8.192], [8.337, 8.736, 5.874], [9.969, 7.342, 9.629], [4.711, 6.505, 7.523], [4.64, 2.003, 11.689], [7.852, 10.403, 7.788], [9.036, 0.852, 10.011], [9.651, 4.77, 6.418], [9.295, 4.494, 7.991], [0.658, 6.297, 9.33], [6.132, 10.405, 5.831], [3.072, 6.178, 5.588], [7.251, 7.418, 12.732], [4.128, 8.732, 6.058], [7.008, 7.414, 7.608], [8.808, 6.131, 6.084], [6.715, 4.896, 8.372], [2.352, 7.602, 7.654], [9.949, 7.619, 12.723], [8.712, 0.802, 5.432], [1.876, 8.6, 12.321], [2.51, 1.845, 7.744], [0.836, 1.766, 11.085], [4.147, 6.998, 12.106], [0.264, 4.248, 11.375], [8.552, 1.674, 24.494], [2.74, 6.78, 20.442], [8.451, 10.305, 20.482], [7.198, 8.688, 20.8], [8.699, 5.137, 12.63], [8.522, 3.425, 22.54], [1.887, 4.95, 20.224], [9.938, 5.874, 17.002], [0.868, 8.66, 24.568], [1.881, 8.613, 20.694], [7.186, 5.083, 20.77], [1.181, 6.844, 18.964], [4.677, 5.163, 23.024], [8.556, 8.667, 24.504], [8.52, 10.414, 22.548], [6.465, 6.876, 19.261], [5.797, 3.416, 22.728], [3.307, 1.667, 24.506], [8.525, 6.925, 22.538], [4.451, 1.622, 20.818], [0.552, 6.919, 22.738], [2.98, 3.276, 20.369], [1.625, 10.33, 18.868], [9.627, 5.323, 20.891], [3.308, 8.658, 24.494], [7.266, 6.916, 24.12], [1.822, 1.587, 20.701], [9.932, 5.171, 23.025], [5.983, 1.067, 14.501], [3.888, 7.22, 18.728], [7.261, 3.42, 24.12], [3.273, 6.896, 22.546], [8.161, 6.87, 20.502], [3.007, 10.352, 20.419], [9.932, 8.666, 23.037], [3.267, 10.42, 22.549], [3.268, 3.407, 22.54], [3.306, 5.154, 24.5], [9.933, 1.668, 23.032], [0.866, 1.669, 24.562], [0.863, 5.168, 24.558], [7.264, 10.418, 24.128], [5.743, 8.811, 19.404], [6.812, 0.276, 19.492], [0.545, 3.418, 22.742], [2.017, 10.414, 24.137], [6.117, 8.664, 24.552], [0.546, 10.416, 22.754], [8.614, 3.618, 20.407], [5.759, 4.932, 19.347], [6.112, 5.167, 24.549], [4.305, 10.14, 15.826], [8.553, 5.175, 24.491], [0.949, 4.789, 18.149], [5.436, 1.648, 18.947], [4.404, 8.657, 20.905], [6.946, 3.134, 19.235], [2.016, 6.91, 24.131], [0.446, 8.699, 19.194], [2.662, 5.681, 17.088], [4.676, 1.668, 23.03], [9.716, 8.624, 20.876], [6.114, 1.673, 24.553], [9.468, 1.68, 20.791], [4.362, 10.346, 18.894], [4.684, 8.662, 23.027], [0.461, 1.595, 19.083], [5.792, 10.417, 22.743], [9.939, 3.524, 18.9], [2.017, 3.414, 24.129], [5.798, 6.912, 22.729], [4.386, 5.244, 20.813], [1.09, 1.671, 14.835], [5.297, 1.661, 16.879], [8.1, 9.951, 15.721], [6.095, 8.46, 15.095], [9.438, 7.266, 17.19], [0.115, 1.408, 17.044], [8.129, 7.472, 16.264], [10.398, 8.429, 16.979], [0.733, 3.729, 16.298], [4.913, 1.181, 15.504], [9.688, 10.285, 16.79], [4.577, 8.703, 15.331], [6.487, 8.977, 17.438], [3.768, 8.475, 14.095], [4.019, 7.709, 16.358], [7.272, 8.813, 16.171], [0.095, 2.419, 15.859], [3.918, 6.439, 17.378], [5.178, 5.621, 17.329], [9.605, 10.354, 18.875], [9.004, 7.475, 18.671], [1.892, 2.994, 18.602], [4.41, 3.428, 18.941], [7.908, 1.363, 14.572]]}, "structure_after_r2SCAN": {"cell_angstrom": [10.5, 10.5, 30.0], "elements": "Si Si Si O Si O Si O O O O Si Si Si Si O O Si O Si Si O O Si O Si O O Si O O Si O Si O Si Si O Si Si Si O O O O O O O O Si O O O O Si O O O O O O O O O O O O O O O O O O Hf Hf O O O O O O O O O Hf O O O O O O O O Hf O O O Hf O Hf O O Hf O Hf Hf Hf O O O Hf O O Hf Hf O O Hf O O Hf Hf O O O Hf Hf O O Hf Hf O Hf O O O O Hf Hf O O Hf O O O O O O P O O O O P Li P O O O P P P O O O O O Li", "tags": "101111000111011101011101101001101000010001110000010101001001000001010111211112112111222122212111221211221122222222112222112121111211212112121221111111111111111111111111", "positions_angstrom": [[2.306, 2.066, 13.908], [4.583, 10.281, 6.357], [4.518, 6.23, 10.744], [10.158, 10.338, 12.247], [0.267, 8.832, 11.932], [8.248, 3.928, 10.322], [7.96, 3.932, 8.743], [3.571, 0.845, 5.6], [2.392, 4.998, 7.862], [2.68, 0.818, 12.951], [5.734, 6.855, 9.896], [8.569, 6.822, 12.26], [2.43, 1.911, 6.116], [3.698, 0.703, 11.657], [4.319, 3.23, 10.556], [3.101, 0.681, 10.146], [4.439, 0.126, 7.96], [1.446, 3.271, 11.412], [9.932, 1.533, 7.616], [9.161, 3.995, 11.652], [9.869, 1.188, 11.37], [3.56, 2.166, 15.005], [4.771, 2.489, 9.138], [3.463, 8.466, 12.426], [4.928, 4.658, 10.982], [3.667, 1.329, 8.762], [3.15, 6.384, 9.924], [2.744, 3.464, 5.688], [8.448, 7.494, 6.914], [8.817, 6.765, 10.587], [4.33, 9.726, 11.894], [3.612, 7.319, 6.644], [2.061, 3.334, 12.956], [7.721, 10.218, 6.176], [0.664, 5.128, 5.996], [2.115, 6.365, 8.693], [6.062, 6.389, 8.383], [9.112, 2.406, 12.201], [2.249, 4.91, 6.237], [8.604, 1.15, 8.469], [9.87, 1.815, 6.012], [2.709, 3.504, 10.449], [0.12, 8.676, 10.328], [9.131, 2.537, 15.22], [9.361, 3.34, 5.674], [0.924, 1.578, 5.547], [7.606, 2.42, 8.284], [9.434, 7.773, 8.192], [8.337, 8.736, 5.874], [9.963, 7.36, 9.635], [4.711, 6.505, 7.523], [4.601, 2.069, 11.704], [7.852, 10.403, 7.788], [9.032, 0.875, 10.012], [9.651, 4.77, 6.418], [9.295, 4.494, 7.991], [0.664, 6.322, 9.345], [6.132, 10.405, 5.831], [3.072, 6.178, 5.588], [7.299, 7.47, 12.838], [4.128, 8.732, 6.058], [7.008, 7.414, 7.608], [8.808, 6.131, 6.084], [6.715, 4.896, 8.372], [2.352, 7.602, 7.654], [9.999, 7.651, 12.704], [8.712, 0.802, 5.432], [1.888, 8.68, 12.24], [2.51, 1.845, 7.744], [0.835, 1.812, 11.055], [4.16, 7.067, 12.088], [0.234, 4.299, 11.286], [8.278, 1.87, 24.517], [2.492, 6.967, 20.457], [8.209, 10.505, 20.494], [6.96, 8.884, 20.813], [8.721, 5.178, 12.631], [8.248, 3.621, 22.562], [1.642, 5.133, 20.252], [9.719, 6.039, 17.021], [0.593, 8.856, 24.59], [1.633, 8.798, 20.722], [6.944, 5.272, 20.785], [0.956, 7.029, 18.988], [4.402, 5.359, 23.047], [8.281, 8.863, 24.526], [8.245, 10.61, 22.57], [6.221, 7.07, 19.296], [5.522, 3.612, 22.75], [3.032, 1.863, 24.529], [8.251, 7.121, 22.561], [4.195, 1.812, 20.839], [0.278, 7.115, 22.761], [2.738, 3.462, 20.383], [1.387, 10.51, 18.9], [9.376, 5.514, 20.916], [3.033, 8.854, 24.517], [6.992, 7.112, 24.143], [1.564, 1.782, 20.72], [9.658, 5.367, 23.048], [5.87, 1.207, 14.52], [3.655, 7.4, 18.76], [6.986, 3.616, 24.143], [2.999, 7.092, 22.569], [7.908, 7.062, 20.522], [2.765, 10.544, 20.433], [9.658, 8.862, 23.06], [2.992, 10.616, 22.572], [2.993, 3.603, 22.563], [3.031, 5.35, 24.523], [9.658, 1.864, 23.055], [0.591, 1.865, 24.585], [0.588, 5.364, 24.581], [6.989, 10.614, 24.151], [5.508, 9.012, 19.422], [6.56, 0.478, 19.535], [0.27, 3.614, 22.764], [1.743, 10.61, 24.16], [5.842, 8.86, 24.574], [0.271, 10.612, 22.777], [8.371, 3.805, 20.417], [5.514, 5.119, 19.369], [5.837, 5.363, 24.572], [4.111, 10.301, 15.746], [8.278, 5.371, 24.514], [0.732, 4.963, 18.128], [5.201, 1.84, 18.94], [4.158, 8.855, 20.928], [6.699, 3.32, 19.269], [1.741, 7.106, 24.154], [0.208, 8.881, 19.22], [2.439, 5.889, 17.109], [4.401, 1.864, 23.053], [9.468, 8.823, 20.901], [5.839, 1.869, 24.576], [9.21, 1.874, 20.82], [4.116, 10.539, 18.911], [4.409, 8.858, 23.05], [0.234, 1.785, 19.085], [5.517, 10.613, 22.766], [9.711, 3.709, 18.918], [1.742, 3.61, 24.152], [5.524, 7.108, 22.752], [4.14, 5.431, 20.842], [1.009, 1.846, 14.839], [5.128, 1.779, 16.887], [7.928, 10.095, 15.74], [5.918, 8.596, 15.127], [9.221, 7.432, 17.218], [-0.001, 1.558, 17.045], [7.918, 7.624, 16.306], [10.182, 8.595, 17.017], [0.549, 3.885, 16.308], [4.776, 1.334, 15.486], [9.502, 10.465, 16.784], [4.396, 8.845, 15.323], [6.301, 9.166, 17.466], [3.635, 8.488, 14.097], [3.826, 7.919, 16.417], [7.08, 8.977, 16.191], [-0.023, 2.551, 15.841], [3.701, 6.636, 17.398], [4.954, 5.811, 17.357], [9.362, 10.544, 18.886], [8.786, 7.63, 18.703], [1.669, 3.178, 18.619], [4.171, 3.611, 18.954], [7.802, 1.462, 14.481]]}, "run_times": ["melt and quench of 2 cells with the learned potential PET-MAD, 64 runs (168 atoms): 2,181 to 4,657 s each on 4 vCPUs (AMD EPYC, Intel Xeon).", "r²SCAN relaxation, 128 runs (168 atoms): 106 to 568 s each on 16 vCPUs (AMD EPYC, Intel Xeon).", "HSE06 single point, 4 runs (168 atoms): 390 to 736 s each on 16 vCPUs (AMD EPYC, Intel Xeon)."]}